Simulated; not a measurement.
{"formula": "ScAl3", "space_group": "Pm-3m", "property": "the elastic constants, and the bulk, shear and Young's moduli, in a hybrid", "method": {"name": "small strains in a hybrid, starting from the crystal as relaxed in r²SCAN0", "program": "dft", "run_in": "r²SCAN0", "as_run": ["The DFT code strained the relaxed crystal in r²SCAN0. Its stresses are corrected for a coarse k-mesh by runs of r²SCAN. r²SCAN has next to no gap there, so that correction is rough. With unscreened exchange a metal's shear constants may be further off."], "in_general": "The crystal is strained slightly along each independent direction, in the hybrid that relaxed it and its own magnetic order. Each cell's atoms are relaxed on a coarse k-mesh, and r²SCAN's change of stress on a fine one corrects for that, except in a magnetic or correlated insulator, or where a strain nearly closes r²SCAN's gap. The moduli are Hill's means at 0 K. The DFT code relaxes the crystal and each strained cell's atoms, and gives the stresses. Our own scripts combine them and fit the constants."}, "caution": "Some of these results are doubtful; see the notes after them.", "structure": {"cell": {"a": 4.079}, "sites": [["Sc", "1a", 0, 0, 0], ["Al", "3c", 0, 0.5, 0.5]], "relaxed_in": "r²SCAN0", "starting_structure": "a calculated one from the Materials Project"}, "values": {"bulk_modulus_in_GPa": 98, "shear_modulus_in_GPa": 85, "Young's_modulus_in_GPa": 198}, "notes_on_the_results": {"notes": ["The DFT code strained the relaxed crystal in r²SCAN0. Its stresses are corrected for a coarse k-mesh by runs of r²SCAN. r²SCAN has next to no gap there, so that correction is rough. With unscreened exchange a metal's shear constants may be further off.", "Elastic constants in GPa (atoms relaxed under strains of about 2%): C₁₁ = 211, C₁₂ = 41.4, C₄₄ = 85.7.", "A polycrystal, by Hill's mean: bulk modulus 97.8 GPa, shear modulus 85.3 GPa, Young's modulus 198 GPa, Poisson's ratio 0.16.", "With 686 k-points on the coarse mesh in place of 500, the bulk and shear moduli are 98.2 and 83.9 GPa, and single strains' stiffnesses move by up to 3%.", "Held at the hybrid's lattice and not its own, and with its atoms relaxed, r²SCAN gives a bulk modulus of 96.2 GPa and a shear modulus of 81.0 GPa."], "on_the_method": {"caveats": ["With 686 k-points on the coarse mesh in place of 500, the bulk and shear moduli are 98.2 and 83.9 GPa, and single strains' stiffnesses move by up to 3%."]}}, "run_times": {"this_calculation": ["r²SCAN relaxation in a fixed cell for the elastic constants, 3 runs (4 atoms, 18×18×18 k-mesh, 1 step): 4 to 11 s each on 16 vCPUs, summing to 22 s.", "r²SCAN0 relaxation in a fixed cell for the elastic constants, 2 runs (4 atoms, 500 k-points, 1 step): 64 to 79 s each on 16 vCPUs.", "r²SCAN single point for the elastic constants, 4 runs (4 atoms): from 3 s to 4 s (both of those: 500 k-points) on 4 vCPUs, summing to 13 s.", "r²SCAN single point for the elastic constants, 2 runs (4 atoms, 18×18×18 k-mesh): 3 to 5 s each on 16 vCPUs (AMD EPYC).", "r²SCAN0 single point for the elastic constants, 2 runs (4 atoms, 686 k-points): 52 to 64 s each on 16 vCPUs (AMD EPYC).", "Together these used 78 vCPU-minutes."]}}